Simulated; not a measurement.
{"formula": "NaFe4Sb12", "space_group": "Im-3", "property": "magnetic ground state among collinear orders", "method": {"name": "r²SCAN", "program": "dft", "known_error": "On metals of V to Ni other than oxides and halides in our tests, it told rightly whether a magnet has a net moment or is an antiferromagnet in 82 of 96, made strong magnets' net moments 14% too large on average, and gave moments to 13 of 22 that have no magnetic order. Its competing phases and elements may have used any of our builds. Put on one zero, their energies agreed within 0.13 meV per atom in nine of ten, but about one magnetic run in fifty ended in another state."}, "notes": ["The moments are spins alone, and a site's is that within a sphere whose radius is about 0.4 of its atom's shortest bond.", "The values with spin–orbit coupling rest on a further run, with no atom moved and the spins started along c. All the others leave it out.", "r²SCAN puts the magnetic metals Cr, Fe and Co too low in energy beside many of their compounds, so one that has been made can seem unstable, most of all where that element is among its competing phases.", "Plain r²SCAN's moments in the antiferromagnetic metals that we tested were about right where the measured ones are large, but 1 to 2 μB too high where those are about 2 μB or less. Plain r²SCAN also gives moments, small or large, to many metals that have no magnetic order."], "caution": "Some of these results are doubtful; see the notes after them.", "structure": {"cell": {"a": 9.22}, "sites": [["Na", "2a", 0, 0, 0], ["Fe", "8c", 0.25, 0.25, 0.25], ["Sb", "24g", 0, 0.1587, 0.3376]], "relaxed_in": "r²SCAN", "starting_structure": "a calculated one from the Materials Project"}, "values": {"magnetic_order": "antiferromagnetic", "kind_of_order_is_decided_in_this_method": true, "net_moment_μB_per_formula_unit": 0.0, "site_moments_μB": {"Fe": [1.64, -1.64]}, "with_spin_orbit": {"sizes_of_spin_moments_μB": {"Fe": 1.64}}, "without_it_on_the_same_k_points": {"sizes_of_spin_moments_μB": {"Fe": 1.64}}, "list_of_orders": [{"order": "the ground state's order (spins opposed in all of the Fe–Fe pairs at 4.59 Å)", "energy_meV_per_magnetic_atom": -46}, {"order": "spins opposed in half of the Fe–Fe pairs at 4.59 Å", "energy_meV_per_magnetic_atom": -16.1}, {"order": "spins opposed in 2/3 of the Fe–Fe pairs at 4.59 Å", "energy_meV_per_magnetic_atom": -14.0}, {"order": "spins opposed in 1/3 of the Fe–Fe pairs at 4.59 Å", "energy_meV_per_magnetic_atom": -8.9}, {"order": "parallel spins (1.1 μB on Fe)", "energy_meV_per_magnetic_atom": 0}]}, "measured": ["The measured magnetic order is ferromagnetic, at 1.8 K, by magnetisation measurements, on a polycrystal (Leithe-Jasper et al., Physical Review Letters, 2003).", "A real order can be non-collinear, or repeat over a longer distance than any of the few arrangements that are calculated."], "ground_state": {"method": "r²SCAN", "program": "dft", "energy_above_hull_meV_per_atom": 37}, "notes_on_the_results": {"notes": ["By their coarse meshes of k-points, the list's energies can be several meV off.", "Spins are opposed in all of the Fe–Fe pairs at 4.61 Å and in none at 6.52 Å. The spins form alternating (111) layers, 2.7 Å apart.", "This is the lowest state found from 11 collinear starts. The list's distances and energies, per Fe, are from rougher runs with fewer k-points, on the structure relaxed from parallel spins. With the two compared states relaxed and with the full k-points, this state lies 48 meV per Fe below parallel spins. The list leaves out the state without moments, which lies at +253."]}}